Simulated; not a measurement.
{"material": "amorphous SiO₂/largely crystalline HfO₂ with an oxide layer of 50% B and 50% P", "family": "dipole layers between amorphous silica and largely crystalline hafnia", "design": {"dopant": "P", "codopant": "B", "share": 50}, "added_cations_1e14_per_cm2": {"B": 3.63, "P": 3.63}, "method": "Learned potentials made this structure. NEP89 quenched the two films, and PET-MAD relaxed them, and then, with every mass set to 25 u, melted the middle of the stack at 5000 K, held it at 3200 K for 4.5 ps, cooled it to 1400 K in 9 ps and then to 100 K, and relaxed it. r²SCAN at 500 eV (PAW, Γ point, dipole correction) then relaxed it for up to 12 steps, towards 0.12 eV/Å. Atoms tagged 0 stayed where the potentials put them, and those tagged 2 moved as one body. The undoped stacks' and crystalline oxides' values were calculated beforehand in the DFT code, with the same PAW files. A threshold shift is the vacuum step of a blank, which is the same stack with a layer of HfO₂, less this stack's. In trials with P alone, no chain of bonds joined the silica to the hafnia in 3 of 16 cells. The shift of such a cell is that of two separate faces with the oxide between them, and not of a bonded gate stack.", "check_against_measurements": "This method missed its check: for six elements, differences between mean shifts were 0.32 V off, where 0.25 was allowed and predicting no change gives 0.44. That supports a large change's direction, and not its size. The other quantities are unchecked. No measured shift was compared for B. No measured shift was compared for P.", "limits": "There is no silicon channel, gate metal or fixed charge, and the layer was put at the interface by hand. The potentials have no explicit long-range electrostatics. PET-MAD's energies favour large dipoles more than r²SCAN's do, so it probably exaggerates differences between layers. The slab's free faces can set its gap. The melt's height is fixed by an assumed volume for each oxide, which the added thickness mostly repeats.", "note": "This is one small glass. Its step scatters from glass to glass by 0.6 to 1.2 V, depending on the layer, so only the mean of many is a prediction. A state's shares are as the DFT code divides it among the atoms, and another division would give other shares.", "zero_of_the_shifts": "The blank only adds HfO₂ to HfO₂, which should shift nothing, yet its vacuum step lies 0.26 ± 0.05 V from that of the stack with no layer, for an unknown cause. So the zero of these shifts is unsure by about that much, and those from the blank were mostly more negative than the measured ones.", "threshold_shift_of_all_cells_V": {"mean": -0.343, "standard_error": 0.113, "cells": 126, "mean_from_the_stack_with_no_layer": -0.078}, "r2SCAN": {"vacuum_step_hafnia_less_silica_eV": -1.375, "slab_gap_eV": 4.031, "highest_filled_state_shares": {"O": 0.96, "Si": 0.0, "Hf": 0.04, "B": 0.0, "P": 0.0}, "lowest_empty_state_shares": {"O": 0.41, "Si": 0.0, "Hf": 0.59, "B": 0.0, "P": 0.0}, "threshold_shift_V": -0.569, "largest_force_left_eV_per_angstrom": 0.187, "dopants": {"B": {"effective_coordination_number": 3.2, "oxygen_bond_angstrom": 1.399, "share_of_its_oxygens_on_Si": 0.0, "share_of_its_oxygens_on_Hf": 0.67}, "P": {"effective_coordination_number": 3.95, "oxygen_bond_angstrom": 1.537, "share_of_its_oxygens_on_Si": 0.0, "share_of_its_oxygens_on_Hf": 0.81}}, "Si_O_Si_bridges": 47, "oxygens_on_one_Si": 2, "O_O_bonds": 0}, "structure_from_the_learned_potentials": {"cell_angstrom": [10.5, 10.5, 30.0], "elements": "O O O O O Si Si O Si Si Si Si O O O O O O Si O O O Si O Si Si O Si Si O O O O O O Si O O O O Si O O O O Si Si Si O O O Si Si Si O O O O O O O Si O O O Si O O Si Si O O Hf Hf O Hf Hf O Hf O O O O O Hf O O O O Hf O O Hf Hf Hf Hf Hf O Hf O O Hf Hf O O O O O O O O Hf O O Hf O Hf O O O O O Hf O O Hf O O O O O Hf O O O O Hf O Hf O O O Hf O O B O O O B O B O P O O O B P O P P O O O O O O", "tags": "111000101010110100111100010011000101110011101011010100111101110001110000212121122211121111122121111122212111222222222221211111122122211121121222111111111111111111111111", "positions_angstrom": [[7.307, 0.742, 10.024], [1.241, 7.844, 9.911], [9.572, 8.716, 12.828], [3.056, 2.138, 5.493], [9.836, 2.84, 7.786], [6.588, 8.017, 8.742], [9.387, 7.14, 12.422], [6.633, 6.939, 7.538], [2.755, 8.215, 9.508], [5.746, 5.693, 7.05], [5.436, 3.636, 11.497], [9.728, 3.36, 6.231], [9.358, 9.738, 10.55], [7.522, 2.074, 16.374], [7.892, 8.933, 8.588], [2.654, 0.709, 11.096], [4.562, 0.267, 6.66], [6.863, 2.815, 7.726], [6.399, 6.662, 11.703], [1.427, 2.905, 11.878], [6.414, 2.499, 12.176], [6.489, 7.386, 10.243], [1.737, 2.535, 6.326], [1.404, 1.349, 7.403], [3.181, 6.99, 6.906], [0.732, 6.311, 10.173], [0.522, 5.616, 8.735], [4.098, 9.515, 7.527], [9.393, 10.146, 12.102], [3.32, 9.419, 12.878], [2.936, 9.624, 8.678], [5.341, 8.984, 8.416], [10.031, 4.957, 6.356], [0.209, 0.598, 12.304], [1.696, 6.51, 6.505], [1.207, 1.431, 11.308], [3.602, 8.018, 10.852], [2.527, 7.158, 13.333], [3.284, 7.019, 8.54], [5.412, 4.876, 8.412], [3.781, 0.377, 12.225], [0.503, 1.64, 9.888], [6.164, 5.069, 11.5], [1.871, 3.975, 7.095], [3.901, 3.891, 11.978], [6.883, 3.196, 6.131], [1.401, 6.178, 14.015], [2.304, 4.224, 12.084], [3.531, 8.483, 6.404], [1.937, 4.709, 13.576], [0.426, 2.668, 5.371], [3.68, 7.878, 12.454], [5.512, 3.273, 8.526], [0.095, 1.511, 8.358], [9.84, 6.57, 10.959], [7.795, 6.833, 12.517], [1.8, 5.393, 11.031], [10.387, 6.392, 13.443], [6.562, 4.777, 6.001], [5.293, 0.243, 11.66], [7.97, 0.374, 12.483], [8.441, 10.247, 9.337], [9.449, 0.382, 8.26], [4.343, 6.039, 6.326], [8.344, 2.953, 5.523], [6.75, 0.995, 11.573], [5.335, 2.91, 10.05], [5.177, 7.266, 12.632], [0.892, 5.282, 7.196], [4.426, 1.811, 6.284], [4.299, 2.592, 7.707], [5.72, 2.302, 5.436], [7.488, 1.803, 24.199], [2.712, 0.091, 19.169], [2.235, 0.66, 24.619], [0.404, 5.134, 20.416], [3.988, 1.81, 24.199], [5.711, 7.014, 20.584], [9.25, 0.31, 19.257], [2.232, 5.913, 24.627], [0.485, 3.063, 22.62], [9.235, 8.353, 24.568], [5.899, 10.414, 16.903], [2.301, 4.239, 20.963], [3.839, 2.838, 20.558], [5.74, 0.66, 24.622], [5.729, 4.301, 20.987], [4.59, 3.488, 18.767], [4.157, 6.389, 18.653], [7.611, 2.761, 20.575], [9.145, 9.419, 20.928], [0.483, 5.589, 22.812], [3.983, 7.063, 24.196], [0.479, 8.399, 20.542], [9.236, 9.721, 23.09], [5.778, 5.127, 19.145], [7.484, 8.043, 20.402], [2.234, 3.832, 16.623], [5.902, 2.008, 17.762], [7.089, 3.514, 18.771], [9.233, 5.911, 24.629], [0.485, 1.806, 24.2], [5.737, 9.724, 23.094], [4.766, 0.706, 19.112], [5.735, 5.916, 24.626], [1.807, 6.79, 20.483], [0.644, 9.888, 19.119], [2.612, 1.343, 20.638], [7.488, 0.338, 22.801], [5.735, 3.102, 24.574], [9.236, 3.098, 24.582], [2.234, 9.727, 23.09], [2.232, 8.354, 24.562], [0.484, 8.315, 22.609], [7.486, 7.06, 24.199], [0.484, 0.342, 22.804], [9.235, 4.47, 23.107], [7.495, 3.061, 22.62], [5.732, 8.356, 24.568], [8.21, 9.015, 18.568], [3.986, 8.315, 22.61], [5.774, 1.672, 20.973], [0.376, 4.726, 16.647], [0.515, 4.774, 18.557], [2.41, 9.252, 20.965], [2.66, 10.422, 14.856], [7.511, 6.468, 18.871], [7.49, 8.31, 22.612], [3.984, 5.588, 22.813], [1.986, 1.59, 15.683], [3.989, 0.341, 22.806], [5.735, 4.476, 23.104], [2.237, 3.101, 24.574], [6.111, 9.7, 20.686], [9.242, 1.656, 20.59], [9.592, 1.493, 17.664], [0.484, 7.062, 24.196], [9.141, 4.309, 20.989], [3.673, 7.523, 20.685], [9.234, 0.655, 24.62], [9.678, 6.915, 20.349], [7.487, 5.587, 22.813], [2.232, 4.474, 23.103], [3.987, 3.063, 22.617], [3.469, 1.239, 13.532], [8.421, 8.707, 17.244], [3.326, 10.073, 16.915], [6.425, 5.467, 17.001], [9.479, 0.797, 15.286], [5.918, 0.53, 20.075], [4.535, 9.424, 14.992], [10.097, 10.071, 15.625], [3.633, 8.595, 18.96], [7.678, 6.242, 17.307], [0.781, 9.715, 15.108], [4.879, 8.051, 17.023], [7.14, 0.944, 19.213], [4.204, 7.639, 18.141], [9.037, 1.927, 16.302], [4.264, 2.246, 16.504], [4.753, 9.544, 16.489], [2.743, 2.41, 16.746], [9.768, 3.193, 15.861], [7.689, 7.684, 16.662], [1.22, 6.205, 15.604], [9.416, 9.305, 16.55], [9.003, 5.64, 16.928], [2.345, 1.822, 18.114]]}, "structure_after_r2SCAN": {"cell_angstrom": [10.5, 10.5, 30.0], "elements": "O O O O O Si Si O Si Si Si Si O O O O O O Si O O O Si O Si Si O Si Si O O O O O O Si O O O O Si O O O O Si Si Si O O O Si Si Si O O O O O O O Si O O O Si O O Si Si O O Hf Hf O Hf Hf O Hf O O O O O Hf O O O O Hf O O Hf Hf Hf Hf Hf O Hf O O Hf Hf O O O O O O O O Hf O O Hf O Hf O O O O O Hf O O Hf O O O O O Hf O O O O Hf O Hf O O O Hf O O B O O O B O B O P O O O B P O P P O O O O O O", "tags": "111000101010110100111100010011000101110011101011010100111101110001110000212121122211121111122121111122212111222222222221211111122122211121121222111111111111111111111111", "positions_angstrom": [[7.424, 0.76, 10.026], [1.343, 7.786, 10.005], [9.733, 8.686, 12.844], [3.056, 2.138, 5.493], [9.836, 2.84, 7.786], [6.588, 8.017, 8.742], [9.541, 7.095, 12.518], [6.633, 6.939, 7.538], [2.816, 8.231, 9.541], [5.746, 5.693, 7.05], [5.574, 3.616, 11.493], [9.728, 3.36, 6.231], [9.41, 9.656, 10.542], [8.79, 2.626, 16.909], [7.892, 8.933, 8.588], [2.698, 0.491, 11.287], [4.562, 0.267, 6.66], [6.863, 2.815, 7.726], [6.548, 6.605, 11.682], [1.648, 2.816, 11.878], [6.548, 2.468, 12.152], [6.555, 7.36, 10.233], [1.737, 2.535, 6.326], [1.404, 1.349, 7.403], [3.181, 6.99, 6.906], [0.844, 6.24, 10.195], [0.522, 5.616, 8.735], [4.098, 9.515, 7.527], [9.468, 10.087, 12.093], [3.86, 9.39, 13.173], [2.936, 9.624, 8.678], [5.341, 8.984, 8.416], [10.031, 4.957, 6.356], [0.22, 0.608, 12.285], [1.696, 6.51, 6.505], [1.304, 1.356, 11.325], [3.718, 8.246, 10.872], [2.576, 7.202, 13.088], [3.284, 7.019, 8.54], [5.412, 4.876, 8.412], [3.967, 0.293, 12.287], [0.631, 1.575, 9.874], [6.379, 5.008, 11.458], [1.871, 3.975, 7.095], [4.066, 3.932, 12.007], [6.883, 3.196, 6.131], [1.611, 6.226, 13.98], [2.455, 4.188, 12.062], [3.531, 8.483, 6.404], [2.061, 4.734, 13.528], [0.426, 2.668, 5.371], [3.862, 7.913, 12.448], [5.512, 3.273, 8.526], [0.095, 1.511, 8.358], [10.015, 6.451, 11.094], [7.928, 6.835, 12.517], [1.946, 5.277, 10.936], [10.524, 6.423, 13.629], [6.562, 4.777, 6.001], [5.411, 0.218, 11.564], [8.036, 0.286, 12.484], [8.491, 10.21, 9.348], [9.449, 0.382, 8.26], [4.343, 6.039, 6.326], [8.344, 2.953, 5.523], [6.86, 0.964, 11.564], [5.383, 2.898, 10.051], [5.282, 7.141, 12.577], [0.892, 5.282, 7.196], [4.426, 1.811, 6.284], [4.299, 2.592, 7.707], [5.72, 2.302, 5.436], [9.012, 2.388, 24.743], [4.067, 0.694, 19.646], [3.759, 1.244, 25.162], [1.937, 5.704, 20.9], [5.511, 2.395, 24.742], [7.189, 7.595, 21.13], [10.631, 0.845, 19.8], [3.756, 6.498, 25.17], [2.009, 3.648, 23.164], [10.759, 8.938, 25.112], [7.052, 10.983, 17.345], [3.804, 4.818, 21.492], [5.332, 3.313, 21.134], [7.264, 1.244, 25.166], [7.288, 4.887, 21.539], [5.952, 4.084, 19.35], [5.594, 7.059, 19.19], [9.089, 3.394, 21.106], [10.631, 10.008, 21.476], [2.007, 6.173, 23.356], [5.507, 7.648, 24.74], [1.961, 8.982, 21.095], [10.76, 10.306, 23.634], [7.142, 5.706, 19.709], [9.029, 8.503, 20.994], [3.5, 4.393, 17.026], [7.225, 2.582, 18.329], [8.453, 4.061, 19.296], [10.757, 6.496, 25.173], [2.008, 2.391, 24.743], [7.26, 10.309, 23.637], [6.145, 1.368, 19.723], [7.259, 6.5, 25.17], [3.306, 7.404, 21.0], [2.059, 10.436, 19.629], [3.954, 1.965, 21.106], [9.012, 0.923, 23.345], [7.258, 3.686, 25.117], [10.76, 3.683, 25.126], [3.758, 10.312, 23.634], [3.756, 8.939, 25.106], [2.008, 8.899, 23.153], [9.01, 7.645, 24.742], [2.008, 0.926, 23.348], [10.759, 5.055, 23.651], [9.018, 3.646, 23.164], [7.255, 8.94, 25.112], [9.561, 9.501, 19.182], [5.51, 8.9, 23.154], [7.283, 2.256, 21.544], [1.611, 5.21, 17.087], [1.912, 5.523, 19.005], [3.89, 9.871, 21.489], [3.712, 10.914, 15.236], [8.96, 6.922, 19.438], [9.014, 8.895, 23.156], [5.508, 6.172, 23.357], [3.462, 2.184, 16.014], [5.512, 0.926, 23.35], [7.259, 5.06, 23.648], [3.761, 3.686, 25.118], [7.543, 10.289, 21.291], [10.69, 2.236, 21.07], [10.891, 1.99, 18.15], [2.007, 7.647, 24.74], [10.672, 4.882, 21.508], [5.177, 8.188, 21.199], [10.758, 1.239, 25.164], [11.113, 7.519, 20.945], [9.011, 6.172, 23.356], [3.756, 5.059, 23.646], [5.511, 3.648, 23.16], [3.885, 1.344, 13.494], [9.704, 9.214, 17.851], [4.492, 10.623, 17.406], [7.699, 6.029, 17.587], [10.642, 1.301, 15.773], [7.39, 1.097, 20.66], [5.633, 10.11, 15.374], [11.241, 10.584, 16.133], [5.162, 9.28, 19.474], [8.994, 6.737, 17.87], [1.896, 10.193, 15.58], [6.041, 8.632, 17.362], [8.536, 1.466, 19.725], [5.601, 8.286, 18.616], [10.287, 2.427, 16.815], [5.618, 2.92, 17.041], [5.892, 10.155, 16.887], [4.09, 2.996, 17.18], [11.049, 3.668, 16.356], [8.99, 8.19, 17.264], [1.881, 6.417, 15.549], [10.627, 9.875, 17.127], [10.257, 6.086, 17.404], [3.634, 2.375, 18.509]]}, "run_times": ["melt and quench of 2 cells with the learned potential PET-MAD, 64 runs (168 atoms): 2,124 to 6,098 s each on 4 vCPUs (AMD EPYC, Intel Xeon).", "r²SCAN relaxation, 128 runs (168 atoms): 118 to 1,279 s each on 16 vCPUs (AMD EPYC, Intel Xeon).", "HSE06 single point, 4 runs (168 atoms): 417 to 1,063 s each on 16 vCPUs (AMD EPYC, Intel Xeon)."]}